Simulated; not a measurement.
{"formula": "RhGeTe3", "space_group": "R-3", "property": "point defect", "of": {"defect": "Sb on Te's site"}, "method": {"name": "HSE06 supercell at one k-point, with the atoms held where r²SCAN+rVV10 left them after a search in PBEsol, and corrected for its size", "program": "VASP 6.6.1, with our DFT code for the band gap and the permittivities, our DFT code for the step to the valence-band top, and pydefect 0.10.1 for the correction", "known_error": "Only two deep acceptors' levels were checked, which were 0.06 and 0.13 eV deeper than measured. Any check of this hybrid's levels against measurement, here or in the notes, used r²SCAN's step from the supercell's highest filled level to the valence-band top. None was repeated with the hybrid's own step, which is used here. That step is calculated in our DFT code, and is taken to be the same in VASP."}, "notes": ["Charges from +1 to −1 were calculated, in a supercell of 50 atoms whose images lie 10.3 Å apart. There, at one mean-value k-point, away from Γ, VASP relaxed eight defect structures with PBEsol, and then, with r²SCAN+rVV10, the best at each charge that the defect held. A relaxation stops, often at its first step in the second functional, once it is predicted to gain under 4 meV more in the first or 8 meV in the second, and that gain is counted. One that runs out of steps may have up to 50 meV left. The size correction (after Kumagai and Oba) uses a static permittivity of 12 to 21 by axis.", "This method has missed carriers that trap themselves on low-spin Co in its oxides, so it may miss one on Rh here, and a level near a band edge may in truth be deeper.", "Only the nearest neighbours are listed, so longer bonds may be left out.", "The remaining notes are on the crystal's structure and ground state.", "With spin–orbit coupling a gap in r²SCAN+rVV10 is usually too narrow, so it needn't be nearer the real one than the gap without."], "caution": "Some of these results are doubtful; see the notes after them.", "values": {"host_band_gap_eV": 0.6, "stable_charges": [0, -1], "transition_levels": [{"charges": "0/-1", "above_valence_band_eV": null, "below_conduction_band_eV": null}]}, "structure": {"cell": {"a": 6.815, "c": 19.986}, "sites": [["Rh", "6c", 0, 0, 0.1652], ["Ge", "6c", 0, 0, 0.4403], ["Te", "18f", 0.0042, 0.3801, 0.4192]], "relaxed_in": "r²SCAN+rVV10", "starting_structure": "a calculated one from the Alexandria database"}, "ground_state": {"method": "r²SCAN+rVV10", "program": "our DFT code", "energy_above_hull_meV_per_atom": 26, "magnetic_order": "none"}, "notes_on_the_results": {"notes": ["VASP then ran HSE06 on three of the defect's structures and on the perfect cell, with the atoms held. Those are the states that were stable in r²SCAN or might become so, and the hybrid hasn't tested any other charge. The valence-band top is the perfect cell's highest level, moved by HSE06's own step from its k-point to the true top, and the gap of 0.6 eV is HSE06's by our DFT code. These values leave out spin–orbit coupling, which narrows the ground state's gap by 0.20 eV. The step from the perfect cell's highest filled level to the valence-band top is 0.25 eV, by two HSE06 runs in our DFT code on r²SCAN+rVV10's structures: the perfect supercell at its one k-point, and the crystal's own cell on a k-mesh. Having only one k-point shifts that level, usually downwards through the exact exchange, and counting the step from it cancels that error.", "A carrier is widely spread in the hybrid. In so small a cell its exchange with itself and the size correction then make its level too deep, so that isn't settled. In our tests such acceptors came out 0.15 to 0.35 eV deeper than measured.", "As the Fermi level rises through the gap, the defect's charge goes from 0 to −1. (0/−1) isn't settled, and came out 0.10 eV above the valence-band top and 0.49 eV below the conduction-band bottom. No positive state was found to be stable in the gap (though the crossing (+1/0) lies only 0.03 eV inside the valence band).", "At a charge of −1, it has 2 Rh at 2.66 Å and 1 Ge at 2.67 Å, where Te had 1 Ge at 2.61 Å and 2 Rh at 2.68 Å. At a charge of 0, with one unpaired electron and 34% of the atoms' spin on one Sb, one Rh and one Te, it has 2 Rh at 2.62 to 2.67 Å and 1 Ge at 2.66 Å, where Te had 1 Ge at 2.61 Å and 2 Rh at 2.68 Å.", "At a charge of 0 a carrier has a wide orbital, which in so small a cell gains up to 0.10 eV too much by exchange with itself, so it may be bound that much less.", "The remaining notes are on the crystal's structure and ground state.", "In r²SCAN+rVV10, a gap as narrow as this crystal's is often half the real one, or less."]}, "run_times": {"this_property": ["Our DFT code, r²SCAN single point, 2 runs (10 atoms): 9 s (50 k-points) and 17 s (196 k-points) on 4 vCPUs (AMD EPYC).", "Our DFT code, r²SCAN single point with band energies (10 atoms, 98 k-points, bands at 91 k-points): 9 s on 16 vCPUs (AMD EPYC).", "Our DFT code, r²SCAN single point with band energies, 4 runs (10 atoms, 98 k-points): from 13 s (bands at 15 k-points) to 21 s (bands at 45 k-points) on 4 vCPUs (AMD EPYC), summing to 65 s.", "Our DFT code, HSE06 single point with band energies (10 atoms, 4×4×4 k-mesh, bands at 3 k-points): 2.5 min on 16 vCPUs (Intel Xeon).", "Our DFT code, HSE06 single point (10 atoms, 4×4×4 k-mesh): 84 s on 16 vCPUs (Intel Xeon).", "Our DFT code, r²SCAN single point with band energies (10 atoms, 81 k-points, bands at 4 k-points): 15 s on 4 vCPUs (Intel Xeon).", "Our DFT code, r²SCAN DFPT Γ-point phonons, permittivity and Born charges with their ground state (10 atoms, 196 k-points, further k-points of its own for the field's response): 5.4 min on 16 vCPUs (Intel Xeon).", "pydefect, finite-size charge corrections, 10 runs: 2 to 3 s each on 4 vCPUs (AMD EPYC), summing to 23 s.", "Our DFT code, HSE06 single point of the perfect supercell for the step to the valence-band top (50 atoms, 1 k-point): 36 s on 16 vCPUs (Intel Xeon).", "Our DFT code, HSE06 single point with band edges for the step to the valence-band top (10 atoms, 100 k-points): 74 s on 16 vCPUs (Intel Xeon).", "Its runs, timed or not, include those on the perfect crystal, and the semilocal search for the defect's structures."]}}